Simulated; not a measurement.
{"property": "formation energy and charge levels of a defect in a 2D semiconductor or insulator", "host": "monolayer WSe₂ (2H)", "formula": "WSe2", "defect": "an adatom of K", "symbol": "K_ad", "series": ["Adatoms on monolayer WSe₂, with what is put in changing", "Monolayers with K as an adatom, with the host changing", "K_ad in monolayer WSe₂, with the biaxial strain changing"], "method": "Plane-wave PAW DFT in our DFT code, on a free-standing monolayer that repeats only in its plane, with no symmetry and no vibrations. r²SCAN+rVV10 made 74 rough relaxations in a cell of 48 sites at one k-point, from different sites, remade bonds, random moves and net spins, and from the lowest neutral shapes among 120 relaxations in the learned potential PET-MAD and in another. r²SCAN+rVV10 relaxed the lowest few at each charge in the main cell of 108 sites at Γ, and HSE06, which has no dispersion here, relaxed the lowest few of those, and each charge's shape at the next. r²SCAN+rVV10 also tried HSE06's lowest. rev-vdW-DF2 relaxed only r²SCAN+rVV10's lowest, or failing that HSE06's. Each of these three functionals has its own lattice, which is held. Forces were brought under 0.025 eV/Å. The charges from −2 to +2 were tried. The screened hybrid is a single point on HSE06's structure. It is r²SCAN with a share of exact exchange that follows the sheet's calculated screening, from 6% at short range to 100% at long range. Spin–orbit coupling is only in the values that name it, which are single points with any moment along the normal. Each listed charge's lowest state in the main cell was tested by our DFT code's search for lower electronic states. A charged cell is corrected to a lone defect by our own form of the dielectric-slab correction (after Komsa and others, Phys. Rev. X 4, 031044), with r²SCAN+rVV10's static polarisabilities and the far atoms' potentials. The large cell has 243 sites.", "lab_check_and_known_error": "This kind missed its lab check for levels, sites and ionisation energies, and passed it for the type of doping. The levels were measured by tunnelling in Mo and W dichalcogenides on substrates, while these sheets are free, and are themselves uncertain by 0.1 to 0.35 eV. With spin–orbit shifts added, HSE06's one-electron levels missed 21 measured depths by 0.30 eV on average (14% of the gap, against a mark of 10%), mostly by being shallower, and ordered 87% of clearly different pairs rightly. Its charge transition levels missed 12 by 0.29 eV (15%), the screened hybrid's by 0.27 (14%), and both ordered only 55% rightly. HSE06 had the measured type of doping in 24 of 26 cases, and the site, shape or spin in 10 of 14, some of them measured on thicker crystals, and two hosts' ionisation energies missed by 3% on average. Before doubtful measurements were set aside those were 25 of 29, 10 of 15 and, for three hosts, 6%. No formation energy was checked against a measurement. In r²SCAN+rVV10, and mostly in Mo and W dichalcogenides, a cell about twice as large moved formation energies and levels by 0.02 eV on average (under 1% of the mean energy or gap), though a shallow carrier's can move by 0.2. In that functional VASP repeated 49 formation energies to 0.02 eV on average (0.7% of their mean size), and 99 levels to under 0.01 eV (0.3% of the gap). In 59 cases from across this kind, a search with three times the starts found an HSE06 state that was over 0.1 eV lower (4% of a typical gap) at 10 of 195 charges, by up to 0.85 eV, though at none in a Mo or W dichalcogenide.", "definitions": "A defect counts as named while its guests stay near their sites and no other atom leaves its own by most of a bond. Other defects of the same atoms, such as swaps, weren't searched in full. Charge transition levels are thermodynamic, between the lowest shapes and spins found at each charge, and include the weakly screened energy of charging a sheet in vacuum. Of the band gaps, only the screened hybrid's and G₀W₀'s have that energy too, so a level just beyond another method's edge (a negative depth) can be inside a free sheet's gap. The screened hybrid's depths can be a few tenths of an eV too large, as its gap is mostly wider than G₀W₀'s and lacks spin–orbit coupling. A substrate or a dielectric would narrow the gap, and make donors and acceptors shallower. A carrier spreads over the cell if its mean weight on the outer half of the atoms is over 60% of that on all. A charge that is only such a carrier isn't counted, and a method that doesn't hold a charge has no value for its levels. A defect that is positive at mid-gap acts as a donor, and one that is negative as an acceptor, while a neutral one may still be a deep trap. There two charges are given where a level lies within 0.1 eV, and a neutral defect's spread carrier counts as given up. The screening length is 2π times the in-plane polarisability. One-electron levels are Kohn–Sham eigenvalues above that method's valence band, aligned by the far atoms with no charge correction. They're among the ten bands on either side of the last filled one, less those that spread over the cell. Without spin or spin–orbit coupling each holds two electrons. HSE06's solid reservoirs have r²SCAN+rVV10's cells, which are scaled to its own minimum unless they hold layers, chains or molecules. In a limit that is rich in one of the host's elements, the monolayer sets the other's, and no further compound is considered. A method in which the monolayer is unstable against its elements has no such limits. Heights count from the bent sheet, and nearest atoms are in Å from the defect's middle, with z along the normal. Moments are Hirshfeld's. A small v is a vacancy.", "notes": ["At the charge +2, r²SCAN+rVV10 didn't hold a further hole at the defect.", "At the charge -2, r²SCAN+rVV10 didn't hold a further electron at the defect."], "host_values": {"lattice_constants_Å": {"HSE06": [3.287], "r²SCAN+rVV10": [3.299], "rev-vdW-DF2": [3.304]}, "bonds_in_HSE06_Å": {"W–Se": [2.52]}, "band_gap_eV": {"HSE06": 2.08, "screened hybrid": 2.58, "r²SCAN+rVV10": 1.7, "rev-vdW-DF2": 1.6, "r²SCAN+rVV10 with spin–orbit coupling": 1.41, "G₀W₀ from r²SCAN, on HSE06's structure": 2.35}, "valence_band_from_the_vacuum_eV": {"HSE06": -5.47, "screened hybrid": -5.77, "r²SCAN+rVV10": -5.34, "rev-vdW-DF2": -5.31, "r²SCAN+rVV10 with spin–orbit coupling": -5.09}, "static_screening_length_in_r²SCAN+rVV10_Å": 44.1, "formation_energy_eV_per_formula_unit": {"HSE06": -1.94, "r²SCAN+rVV10": -1.62, "rev-vdW-DF2": -1.48}}, "formation_energy_when_neutral_eV": {"caution": "Some of these results are doubtful; see the notes after them.", "from bcc K": {"HSE06": -0.06, "r²SCAN+rVV10": -0.42, "rev-vdW-DF2": -0.25, "r²SCAN+rVV10 in the large cell": -0.41}, "notes_on_the_results": {"caution": ["A carrier spreads over the cell, so this value depends on the cell's size. In r²SCAN+rVV10 it moves by +0.23 eV from Γ to the zone's boundary."]}}, "energy_released_as_the_free_neutral_atom_joins_the_sheet_eV": {"HSE06": 0.9, "r²SCAN+rVV10": 1.34, "rev-vdW-DF2": 1.08, "r²SCAN+rVV10 in the large cell": 1.33}, "charge_with_the_Fermi_level_at_mid_gap": {"HSE06": "+1", "screened hybrid": "+1", "r²SCAN+rVV10": "+1", "rev-vdW-DF2": "+1"}, "charges_stable_within_the_gap": {"HSE06": [1, 0], "screened hybrid": [1, 0]}, "charge_transition_levels": [{"transition": "(+1/0)", "caution": "Some of these results are doubtful; see the notes after them.", "from_the_vacuum_eV": {"HSE06": -3.82, "screened hybrid": -3.88, "r²SCAN+rVV10": -3.99, "rev-vdW-DF2": -4.09, "r²SCAN+rVV10 with spin–orbit coupling": -4.02, "r²SCAN+rVV10 in the large cell": -3.95}, "above_the_valence_band_eV": {"HSE06": 1.66, "screened hybrid": 1.89, "r²SCAN+rVV10": 1.35, "rev-vdW-DF2": 1.22, "r²SCAN+rVV10 with spin–orbit coupling": 1.07, "r²SCAN+rVV10 in the large cell": 1.4}, "below_the_conduction_band_eV": {"HSE06": 0.42, "screened hybrid": 0.69, "r²SCAN+rVV10": 0.35, "rev-vdW-DF2": 0.37, "r²SCAN+rVV10 with spin–orbit coupling": 0.34, "r²SCAN+rVV10 in the large cell": 0.31}, "notes_on_the_results": {"caution": ["A carrier spreads over the cell, so this is a shallow, band-like level whose depth is mostly set by the cell's size, above all in the screened hybrid. In r²SCAN+rVV10 it moves by +0.23 eV from Γ to the zone's boundary."]}}, {"transition": "(0/-1)", "caution": "Some of these results are doubtful; see the notes after them.", "from_the_vacuum_eV": {"HSE06": -3.1, "screened hybrid": -3.17, "r²SCAN+rVV10": -3.19, "rev-vdW-DF2": -3.37, "r²SCAN+rVV10 with spin–orbit coupling": -3.19, "r²SCAN+rVV10 in the large cell": -3.24}, "above_the_valence_band_eV": {"HSE06": 2.37, "screened hybrid": 2.6, "r²SCAN+rVV10": 2.16, "rev-vdW-DF2": 1.94, "r²SCAN+rVV10 with spin–orbit coupling": 1.9, "r²SCAN+rVV10 in the large cell": 2.1}, "below_the_conduction_band_eV": {"HSE06": -0.3, "screened hybrid": -0.02, "r²SCAN+rVV10": -0.46, "rev-vdW-DF2": -0.34, "r²SCAN+rVV10 with spin–orbit coupling": -0.49, "r²SCAN+rVV10 in the large cell": -0.4}, "notes_on_the_results": {"caution": ["A carrier spreads over the cell at one of the two charges, so this value depends on the cell's size. In r²SCAN+rVV10 it moves by -0.22 eV from Γ to the zone's boundary. At the charge -1 the carrier is lower when spread over the cell in r²SCAN+rVV10, where a higher state that holds it is counted."]}}], "agreement_of_the_methods": "HSE06, r²SCAN+rVV10 and rev-vdW-DF2 agree on the sign of the formation energy from the elements, and span 0.36 eV, or 86% of the largest. HSE06, screened hybrid, r²SCAN+rVV10 and rev-vdW-DF2 agree on its charge at mid-gap. From the vacuum, the 4 functionals' (+1/0) levels span 0.27 eV, or 13% of HSE06's gap. From the vacuum, the 4 functionals' (0/-1) levels span 0.27 eV, or 13% of HSE06's gap.", "states": [{"charge": 1, "method": "HSE06", "net_spin_μB": 0, "structure": "One K lies 2.74 Å beyond the sheet's outer plane of atoms, in line with a site of W along the normal, with 3 Se at 3.35 Å.", "Bader_charges_e": ["K +0.92"], "one_electron_levels_in_the_gap_eV": {"HSE06": [], "r²SCAN+rVV10 with spin–orbit coupling": []}, "charge_correction_eV": 1.09, "nearest_atoms": ["K 0.00 0.00 4.41", "Se 1.66 -0.96 1.66", "Se 0.00 1.91 1.66", "Se -1.66 -0.96 1.66", "W 0.00 0.00 0.01"], "next_states_found": [{"higher_by_eV": {"HSE06": 0.04}, "net_spin_μB": 0, "structure": "One K lies 2.78 Å beyond the sheet's outer plane of atoms, in a hollow, with 3 Se at 3.38 Å."}]}, {"charge": 0, "method": "HSE06", "net_spin_μB": 1, "structure": "One K lies 2.58 Å beyond the sheet's outer plane of atoms, in line with a site of W along the normal, with 3 Se at 3.23 Å and 1 W at 4.24 Å.", "largest_moments_μB": ["W 0.19", "W 0.08", "W 0.08", "W 0.08", "W 0.07", "W 0.07", "W 0.06"], "Bader_charges_e": ["K +0.89"], "electrons_spread_over_the_cell": 1, "one_electron_levels_in_the_gap_eV": {"HSE06": [], "r²SCAN+rVV10 with spin–orbit coupling": []}, "nearest_atoms": ["K 0.00 0.00 4.25", "Se 1.66 -0.96 1.65", "Se 0.00 1.92 1.65", "Se -1.67 -0.96 1.65", "W 0.00 0.00 0.01"], "next_states_found": [{"higher_by_eV": {"HSE06": 0.04}, "net_spin_μB": 1, "structure": "One K lies 2.61 Å beyond the sheet's outer plane of atoms, in a hollow, with 3 Se at 3.25 (×2) and 3.26 Å."}, {"higher_by_eV": {"HSE06": 0.05}, "net_spin_μB": 1, "structure": "One K lies 2.56 Å beyond the sheet's outer plane of atoms, in line with a site of W along the normal, with 3 Se at 3.18 and 3.25 (×2) Å and 1 W at 4.22 Å."}]}, {"charge": -1, "method": "HSE06", "net_spin_μB": 0, "structure": "One K lies 2.53 Å beyond the sheet's outer plane of atoms, in line with a site of W along the normal, with 3 Se at 3.16 Å and 1 W at 4.21 Å. Of the host's atoms, these have drawn together: W–W from 3.29 to 2.92 Å and W–W from 3.29 to 2.93 Å.", "Bader_charges_e": ["K +0.85"], "one_electron_levels_in_the_gap_eV": {"HSE06": ["0.22: filled, 67% on W, 32% on Se", "1.52: filled, 59% on W, 39% on Se"], "r²SCAN+rVV10 with spin–orbit coupling": ["1.14 (×2): filled"]}, "charge_correction_eV": 0.48, "nearest_atoms": ["K 0.00 0.00 4.20", "Se -0.08 1.80 1.60", "Se 1.52 -0.97 1.60", "Se -1.84 -1.07 1.86", "W -0.38 -0.21 0.01"]}], "lowest_neutral_shapes_of_the_search": [{"method": "r²SCAN+rVV10, roughly, in the small cell", "above_the_lowest_eV": 0.0, "net_spin_μB": 1, "structure": "One K lies 2.51 Å beyond the sheet's outer plane of atoms, in line with a site of W along the normal, with 3 Se at 3.15 and 3.20 (×2) Å and 1 W at 4.16 Å."}, {"method": "r²SCAN+rVV10, roughly, in the small cell", "above_the_lowest_eV": 0.04, "net_spin_μB": 1, "structure": "One K lies 2.56 Å beyond the sheet's outer plane of atoms, in a hollow, with 3 Se at 3.16, 3.20 and 3.25 Å."}], "run_times": ["r²SCAN+rVV10 single point in our DFT code (48 atoms): 18 s on 4 vCPUs (AMD EPYC).", "r²SCAN+rVV10 rough relaxations of the search, up to eight in turn, in our DFT code, 17 runs (49 atoms): 29 to 21,564 s each on 4 vCPUs (AMD EPYC, Intel Xeon).", "relaxations with a learned potential, and not DFT (49 atoms): 10 s on one shared H100.", "relaxations with the learned potential PET-MAD, and not DFT (49 atoms): 67 s on 16 vCPUs (Intel Xeon).", "r²SCAN+rVV10 single point in our DFT code, 5 runs (108 to 109 atoms): 30 to 78 s each on 16 vCPUs (AMD EPYC).", "r²SCAN+rVV10 relaxation in our DFT code, 11 runs (109 atoms): 42 to 906 s each on 16 vCPUs (AMD EPYC).", "HSE06 single point in our DFT code (108 atoms): 14 s on one H200.", "HSE06 relaxation in our DFT code, 4 runs (109 atoms): 16 to 35 s each on one H100.", "HSE06 relaxation in our DFT code, 7 runs (109 atoms): 12 to 29 s each on one H200.", "HSE06 search for a lower electronic state in our DFT code, 2 runs (109 atoms): 51 to 66 s each on one H200.", "HSE06 search for a lower electronic state in our DFT code, 3 runs (109 atoms): 50 to 144 s each on one H100.", "r²SCAN+rVV10 search for a lower electronic state in our DFT code, 5 runs (109 atoms): 291 to 3,359 s each on 16 vCPUs (AMD EPYC, Intel Xeon).", "screened hybrid single point in our DFT code (108 atoms): 24 s on one H100.", "screened hybrid single point with a search for a lower electronic state in our DFT code (109 atoms): 47 s on one H100.", "rev-vdW-DF2 single point in our DFT code (108 atoms): 27 s on 16 vCPUs (AMD EPYC).", "rev-vdW-DF2 relaxation with a search for a lower electronic state in our DFT code, 3 runs (109 atoms): 57 to 152 s each on 16 vCPUs (AMD EPYC).", "r²SCAN+rVV10 spin–orbit single point in our DFT code (108 atoms): 14 s on one H100.", "r²SCAN+rVV10 spin–orbit single point with a search for a lower electronic state in our DFT code, 3 runs (109 atoms): 22 to 54 s each on one H200.", "r²SCAN+rVV10 single point in our DFT code (243 atoms): 13 s on one H200.", "r²SCAN+rVV10 relaxation in our DFT code, 3 runs (244 atoms): 21 to 33 s each on one H200.", "screened hybrid single point with a search for a lower electronic state in our DFT code, 2 runs (109 atoms): 49 to 182 s each on one H200."]}